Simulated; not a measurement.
{"formula": "TaAl3", "space_group": "I4/mmm", "property": "surface energy and work function", "of": {"face": "(1 1 2)", "termination": "TaAl3, with TaAl3 at 2.29 Å beneath it as cut"}, "method": {"name": "r²SCAN on a slab", "program": "dft", "known_error": "In our r²SCAN tests, work functions were 0.2 eV too low on average and up to 0.7 (37 faces of 16 crystals), and five elements' mean surface energies within 21% of measurement; compounds' are untested."}, "notes": ["The surface stress is rough: in our test on one face of a metal, it went from 0.8 to 1.9 N/m with the mesh and the thickness.", "The cut breaks 21.9 Al–Al (2.71 to 2.86 Å) and 21.9 Ta–Al (2.71 to 2.86 Å) bonds per nm², for the two new faces together.", "The slab is bare and stoichiometric. A learned potential (PET-OMat) chose its cut and starting positions, from which r²SCAN relaxed it. A reconstruction may have been missed, and no other thickness was tried.", "The values leave out spin–orbit coupling."], "structure": {"cell": {"a": 3.836, "c": 8.504}, "sites": [["Ta", "2a", 0, 0, 0], ["Al", "2b", 0, 0, 0.5], ["Al", "4d", 0, 0.5, 0.25]], "relaxed_in": "r²SCAN", "starting_structure": "a measured one from the Crystallography Open Database", "slab": {"atoms": 28, "thickness_A": 16.0, "surface_cell": {"a": 5.04, "b": 5.42, "gamma": 90.0}}}, "values": {"surface_energy_J_per_m2": 1.8, "work_function_eV": 4.37, "tensile_surface_stress_averaged_over_directions_N_per_m": 2.6, "outer_atoms_move_out_from_slab_middle_A": {"Al": {"least": 0.03, "greatest": 0.25}, "Ta": -0.08}}, "measured": ["Measured on TaAl3 (phase not stated): work function 3 eV (1500 K, approximate)."], "ground_state": {"method": "r²SCAN", "program": "dft", "energy_above_hull_meV_per_atom": 0, "magnetic_order": "none"}, "run_times": {"this_property": ["The learned potential PET-OMat, screening and relaxations of candidate slabs, 3 runs (at most 112 atoms): from 23 s (1 face) to 84 s (13 faces) on 16 vCPUs, summing to 2.3 min.", "r²SCAN relaxation in a fixed cell, 4 runs (cell with vacuum, 4 steps): from 37 s (16 atoms, 100 k-points) to 1.7 min (32 atoms, 40 k-points) on 16 vCPUs, summing to 5.4 min.", "r²SCAN single point, 3 runs (cell with vacuum): from 23 s (28 atoms, 110 k-points) to 44 s (32 atoms, 88 k-points) on 16 vCPUs (AMD EPYC), summing to 91 s.", "r²SCAN single point, 5 runs: from 11 s (4 atoms, 4,275 k-points) to 62 s (8 atoms, 1,672 k-points) on 4 vCPUs, summing to 2.6 min.", "Together these used 2.6 vCPU-hours.", "These runs were for 4 cuts of its faces together."]}}